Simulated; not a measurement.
{"formula": "Th3N4", "space_group": "R-3m", "property": "effective masses", "method": {"name": "r²SCAN without spin–orbit coupling or phonons, as the bare bands' conductivity masses, averaged over each edge's carriers at 300 K", "program": "The DFT code and BoltzTraP2 26.3.1", "known_error": "We have no test on the bands of thorium, whose masses depend strongly on the functional."}, "notes": ["A carrier's mass is the harmonic mean over directions.", "The distance to the next band is the least at one k-point, among the states within 0.1 eV of the edge.", "In reality an actinide's 5f bands are much changed by spin–orbit coupling and by correlation, which are left out, so the figures for any edge that is made of them are only a rough guide.", "Coordinates of k are in the reciprocal axes of the conventional cell.", "The remaining notes are on the crystal's structure and ground state.", "The gap in r²SCAN is typically 20 to 30% too narrow, by our tests."], "values": {"electron_mass_mₑ": 0.96, "electron_masses_by_direction_mₑ": {"in the ab plane": 1.1, "along c": 0.82}, "electron_density_of_states_mass_mₑ": 3.2, "effective_density_of_conduction_states_at_300_K_per_cm3": 1.4e+20, "conduction_bottom_at": "zone-boundary point k = (0, 0.5, 1)", "distance_to_the_next_conduction_band_eV": 1.03, "hole_mass_mₑ": 1.1, "hole_masses_by_direction_mₑ": {"in the ab plane": 0.74, "along c": 32}, "hole_density_of_states_mass_mₑ": 3.6, "effective_density_of_valence_states_at_300_K_per_cm3": 1.7e+20, "valence_top_at": "near k = (0.31, 0.35, 0.81)", "distance_to_the_next_valence_band_eV": 0.52}, "structure": {"cell": {"a": 3.874, "c": 27.468}, "sites": [["Th", "3a", 0, 0, 0], ["Th", "6c", 0, 0, 0.2219], ["N", "6c", 0, 0, 0.1325], ["N", "6c", 0, 0, 0.377]], "relaxed_in": "r²SCAN", "starting_structure": "a measured one from the Crystallography Open Database"}, "ground_state": {"method": "r²SCAN", "program": "dft", "energy_above_hull_meV_per_atom": 0, "magnetic_order": "none"}, "run_times": {"this_property": ["r²SCAN single point with band energies, 4 runs (7 atoms, 100 k-points): from 5 s (bands at 1 k-point) to 15 s (bands at 277 k-points) on 4 vCPUs (AMD EPYC), summing to 40 s.", "r²SCAN single point with band energies, 2 runs (7 atoms, 100 k-points, bands at 320 k-points): 7 to 8 s each on 16 vCPUs (AMD EPYC).", "BoltzTraP2, band interpolation and Boltzmann transport (7 atoms, 2 bands, 562 irreducible k-points): 7 s on 4 vCPUs (AMD EPYC).", "Together these used 7.1 vCPU-minutes."]}}